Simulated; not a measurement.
{"step": "RhH(CO)2* → RhH(CO)* + CO*", "face": "Rh(111)", "about": "Part of a network of reactions for the thermal atomic layer deposition of Rh on itself. The slab was cut from the crystal at rev-vdW-DF2's lattice (a = 3.811 Å), and is 6.6 Å thick, with its lowest 50% of atoms held. In rev-vdW-DF2's tests of this slab with Cl, CO and an adatom, a finer k-mesh than the energies' moved an energy of adsorption by up to 0.01 eV (0.6%), a wider cell (where the site was the same) by 0.04 eV (2.1%), and more held layers by 0.06 eV (3.0%), where the percentages are of those energies' mean size. The clean slab has no moment in rev-vdW-DF2, but r²SCAN+rVV10 has a magnetic state that is 3 meV an atom lower, which isn't used.", "method": "Plane-wave PAW DFT in our DFT code. rev-vdW-DF2 made the structures and vibrations, from starts that learned potentials proposed, and r²SCAN+rVV10, optB88-vdW and RPBE are single points on those structures. optB88-vdW is close kin to rev-vdW-DF2, so their agreement shows little, and RPBE has no dispersion, so it binds large fragments too weakly. A star marks what is adsorbed. Each fragment is alone in its cell on a clean face, where a film that grows is crowded and rough. Energies are electronic, with no zero-point energy unless they say so. The slab is Rh64, with its lowest 32 atoms held, in a cell of 1.01 nm² by 25 Å, with a dipole correction. Its k-mesh is 2×2 shifted for structures and 3×3 shifted for energies, which are extrapolated from a Gaussian smearing of 0.2 eV. Each energy had a search for lower electronic states. rev-vdW-DF2's also tested for a magnet, and the other methods have spin only where it found one. Wavenumbers are with the slab held still, so by the reduced mass the stretch of a bond to one of its atoms is too low, by up to about half where that atom is much the lighter. Reactants and products are each at their lowest found, and apart, from runs that aren't among those timed here. Atoms count as bonded within 1.22 times the sum of their covalent radii plus 0.1 Å, and hollows of different stacking aren't told apart.", "search": "The learned potential PET-MAD began 18 scans and 40 guesses with the bonds half made, and refined the lowest, which it also tried at 24 other places. Another learned potential climbed from 32 copies of the lowest tops. DFT tried 2 of the lowest paths, and a lower one may exist. Moves between sites and conformers are taken to be faster than the step. One calculator jumped between all these structures, which is the likely cause of any warning on its trajectory's energy.", "known_errors": ["Against 15 barriers of small molecules on Ru, Rh, Ir and NiAl, derived from measurements (three are those of functionals that match molecular beams, one of them RPBE), the mean absolute error was 0.41 eV (46% of the mean size) in rev-vdW-DF2, 0.50 (55%) in r²SCAN+rVV10, 0.35 (39%) in optB88-vdW and 0.16 (18%) in RPBE. On average rev-vdW-DF2 put the 7 from the gas 0.56 eV (77%) too low, the 5 splittings on the surface 0.29 eV (31%) too low and the 3 recombinations 0.28 eV (22%) too high. In rev-vdW-DF2, 29 differences between them of over 0.2 eV (0.87 on average) were 58% off, and 86% had the right sign. So rev-vdW-DF2 missed our pass mark (0.2 eV and 25%, with differences under 50% off and 85% right in sign). RPBE met it. Trends between faces are barely tested. No measured case had a halogen, a precursor or a large ligand, or was on Mo or a silicide.", "In all 26 whole reactions that were checked against tabulated enthalpies (of metal halides, carbonyls and RuO₄), all four methods put the way from the gaseous precursor to the film too far uphill, by a mean 1.6 to 1.9 eV a molecule (47% to 57% of the mean size). Their spread doesn't show this error, and how it's shared among the steps is unknown.", "A random 162 steps were searched again on PET-MAD alone, about three times as hard and from another seed. In rev-vdW-DF2 its top was over 0.1 eV lower (about 14% of a typical barrier) in 24, and that much higher in 11. Only 10 of the lower ones were converged saddles that lead to the products, and those were at most 0.5 eV lower.", "As a test of the program alone, VASP made r²SCAN+rVV10 single points on the same structures for 1099 steps of smaller fragments without spin. Its barriers differed from our DFT code's by a mean 0.004 eV (0.6% of their mean size), and by at most 0.03."], "outcome": "The top is a saddle that was converged on DFT's forces, with a negative curvature along its mode. DFT relaxations from its two sides gave the structures before and after it. Those could stop at 0.05 eV/Å, so either may be a shelf and no true minimum.", "top_above_the_reactants_eV": {"rev-vdW-DF2": 0.26, "r²SCAN+rVV10": 0.31, "optB88-vdW": 0.21, "RPBE": 0.1, "range": "0.21 eV, 95% of their mean size (0.10 eV without RPBE)"}, "reaction_energy_eV": {"rev-vdW-DF2": 0.01, "r²SCAN+rVV10": 0.01, "optB88-vdW": 0.04, "RPBE": 0.05, "range": "0.04 eV, of values near zero (0.03 eV without RPBE)", "signs": "too near zero to tell"}, "rates": {"about": "By transition-state theory, at kT/h over the highest in free energy of the top and the two sides, with no tunnelling, diffusion or count of equivalent paths. Where two fragments meet, a constant is per site, and is to be multiplied by both coverages. The adsorbate's atoms vibrate harmonically on a rigid slab, with imaginary modes and those under 50 cm⁻¹ raised to that, which understates the entropy of what is loosely bound.", "°C": [200, 300, 400], "forward": {"rev-vdW-DF2_zero_point_change_to_the_top_eV": -0.01, "rev-vdW-DF2_prefactor_over_the_top_at_300_°C_per_s": "1.1e+13", "log10_rate_constant_per_s": {"rev-vdW-DF2": [10.3, 10.8, 11.2], "r²SCAN+rVV10": [9.8, 10.4, 10.8], "optB88-vdW": [10.8, 11.3, 11.6], "RPBE": [12.0, 12.2, 12.4], "range": [2.2, 1.8, 1.6], "range_without_RPBE": [1.0, 0.9, 0.8]}}, "backward": {"rev-vdW-DF2_zero_point_change_to_the_top_eV": 0.01, "rev-vdW-DF2_prefactor_over_the_top_at_300_°C_per_s": "1.0e+13", "log10_rate_constant_per_s": {"rev-vdW-DF2": [10.3, 10.8, 11.1], "r²SCAN+rVV10": [9.7, 10.3, 10.7], "optB88-vdW": [11.0, 11.4, 11.6], "RPBE": [12.3, 12.4, 12.5], "range": [2.6, 2.1, 1.8], "range_without_RPBE": [1.3, 1.1, 0.9]}}}, "in_rev-vdW-DF2": {"apart": {"RhH(CO)2*": "Rh to 3 Rh; C to 3 Rh; C to 1 Rh; H to 1 Rh", "RhH(CO)*": "Rh to 3 Rh; C to 3 Rh; H to 1 Rh", "CO*": "C to 3 Rh"}, "along_the_path": {"before": {"eV_against_the_top_on_the_structures_mesh": -0.23, "parting_Rh1–O3_Å": 2.23, "bonded": "Rh to 3 Rh; C to 3 Rh; C to 1 Rh; H to 1 Rh"}, "top": {"eV_against_the_top_on_the_structures_mesh": 0.0, "parting_Rh1–O3_Å": 3.2, "bonded": "Rh to 3 Rh; C to 2 Rh; C to 1 Rh; H to 1 Rh"}, "after": {"eV_against_the_top_on_the_structures_mesh": -0.16, "parting_Rh1–O3_Å": 3.87, "bonded": "Rh to 3 Rh; C to 3 Rh; C to 1 Rh; H to 1 Rh"}}, "at_the_top": {"bonds_to_the_slab_Å": {"Rh1–Rh(s)": [2.52, 2.68, 2.69], "C2–Rh(s)": [2.0, 2.0], "C4–Rh(s)": [1.97], "H6–Rh(s)": [1.75]}, "own_bonds_Å": {"C2–O3": 1.19, "Rh1–C4": 1.96, "C4–O5": 1.18, "Rh1–H6": 1.71}, "bader_charge_e": -0.39, "bader_charges_e": {"Rh1": 0.26, "C2": 0.77, "O3": -1.08, "C4": 0.83, "O5": -1.08, "H6": -0.1}, "work_function_eV": {"clean": 5.43, "with_it": 5.56}, "d_band_centre_of_the_bonded_atoms_when_clean_eV": -1.77, "largest_move_of_a_slab_atom_Å": 0.17, "wavenumbers_cm-1": "64i 46 78 88 161 176 207 301 337 367 371 388 448 473 1043 1347 1754 1790", "structure_Å": "Rh1 0.00 0.00 2.14; C2 3.16 -0.49 1.56; O3 3.11 -0.47 2.75; C4 -1.83 0.69 2.12; O5 -2.57 0.90 3.02; H6 -0.34 -1.64 1.81; Rh(s) 1.08 0.74 -0.01; Rh(s) -0.26 -1.67 0.06; Rh(s) -1.65 0.74 0.16; Rh(s) 2.44 -1.64 0.10; Rh(s) 3.78 0.73 0.10"}}, "notes_on_the_results": {"doubts": ["RhH(CO)2* has a ligand that touches its Rh only by another atom than the usual C, which is 2.62 Å away.", "RhH(CO)* has a ligand that touches its Rh only by another atom than the usual C, which is 2.58 Å away."]}, "run_times": ["a search for a fragment's poses with the learned potential PET-MAD (70 atoms): 773 s on 16 vCPUs (AMD EPYC).", "a search for a step's saddles with the learned potential PET-MAD (70 atoms): 777 s on 16 vCPUs (AMD EPYC).", "rev-vdW-DF2 search for a saddle and its ends in our DFT code, with the learned potential PET-MAD choosing the steps (70 atoms): 752 s on 16 vCPUs (AMD EPYC).", "rev-vdW-DF2 relaxation of a slab in our DFT code (64 atoms): 27 s on 16 vCPUs (AMD EPYC).", "rev-vdW-DF2 single point on a slab in our DFT code, with a search for lower electronic states, 3 runs (64 to 70 atoms): 18 to 485 s each on 16 vCPUs (AMD EPYC).", "r²SCAN+rVV10 single point on a slab in our DFT code, with a search for lower electronic states, 2 runs (64 to 70 atoms): 101 to 186 s each on 16 vCPUs (AMD EPYC).", "optB88-vdW single point on a slab in our DFT code, with a search for lower electronic states, 2 runs (64 to 70 atoms): 40 to 73 s each on 16 vCPUs (AMD EPYC).", "RPBE single point on a slab in our DFT code, with a search for lower electronic states, 2 runs (64 to 70 atoms): 29 to 79 s each on 16 vCPUs (AMD EPYC).", "searches for saddles and their ends with a learned potential, and not DFT (70 atoms): 23 s on one shared H100.", "rev-vdW-DF2 force constants of an adsorbate by finite differences in our DFT code (70 atoms): 705 s on 16 vCPUs (AMD EPYC)."]}